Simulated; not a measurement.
{"molecule": "IF7", "what": "The cross section and rate for the ionisation of iodine heptafluoride by electrons, with its polarisability, in the gas", "formula": "F7I", "about": "Each species is calculated as one molecule in vacuum, in its lowest form found. Molecules are chosen to fill series, and some have never been made.", "series": ["The ions of IFₙ, in the gas"], "method": {"structure": "The lowest form found of the neutral, a singlet, from starts that the learned potential OrbMol-v2 proposed. It was relaxed in ωB97X-D3(BJ), in PySCF.", "cross_section": "The binary-encounter-Bethe (BEB) model of Kim and Rudd (Phys. Rev. A 50, 3954), a formula with no fitted constant, on the binding and kinetic energies of Hartree–Fock orbitals from PySCF 2.15.1. Those are in def2-TZVP. The level with the largest share (100%) of the orbital that ωB97X-D3(BJ)'s ion lacks is moved to ωB97M-V's vertical ionisation energy, as is any that lies above that, and the others keep Hartree–Fock's energies, which are often too deep. The rates depend strongly on those levels, so they're rougher than the peak. It's the total over all the ions that a collision gives, but leaves out excitation followed by autoionisation. Orbitals of like energies are listed together. Atoms beyond Ne have that basis uncontracted, and SBKJC core potentials, after Huo and Kim (Chem. Phys. Lett. 319, 576). Ionisation from those cores is left out.", "on_G₀W₀'s_levels": "The same sum, on ωB97X-D3(BJ)'s orbitals in that basis, with their binding energies from PySCF's G₀W₀ (density-fitted, by analytic continuation), and with no level moved. Each estimates a band of the photoelectron spectrum, without spin–orbit coupling, though beyond about 20 eV a real band often breaks up into satellites. Levels that DFT puts deeper than 40 eV only keep DFT's energies, and are marked so. A level's make-up is Löwdin's, in the free atoms' orbitals.", "dipole_and_polarisability": "ωB97M-V without its VV10 term, in PySCF, with all electrons in x2c-TZVPPall and diffuse functions. The polarisability is the electronic part alone, from the dipole in small static fields."}, "checks_against_measurements": ["On 13 measured peak cross sections of main-group molecules (etchants, CO2 and halides of Si, Ga, Ge and Sn), BEB on Hartree–Fock's levels is off by a mean of 1.54 Å² (20.6%), and it misses the limits that were set beforehand (20% in values, 50% in their differences, and 85% of those with the right sign). Its mean signed error is -9.8%, and its largest is 3.71 Å². Its differences between related molecules are 38% off, and 10 of the 11 that are clearly not zero have the right sign. On those 13, BEB on G₀W₀'s levels is off by 22.7%, and misses the limits too. On 7 more (alcohols, oxides of nitrogen and C2H2), which are too few to judge, the two are off by 12.5% and 20.6%, or 16.1% and 19.5% with a rough value for SiMe4.", "The rates, and the cross sections away from the peak, aren't checked.", "On 240 measured photoelectron bands up to 20 eV, of 50 small closed-shell molecules with no metal (matched in order), G₀W₀ is off by a mean of 0.24 eV (1.6%) and at most 1.0 eV, which passes the limit of 3% that was set beforehand. On 58 measured first bands of closed shells, many with heavy atoms, G₀W₀ is off by a mean of 0.15 eV (1.3%) and at most 0.5 eV, which passes the limit of 3% that was set beforehand. Radicals' aren't checked.", "On 16 measured polarisabilities (of hydrides, halides, three metallocenes and OsO4), ωB97M-V is off by a mean of 0.31 Å³ (3.6%), which passes the limit of 6% that was set beforehand, as do its trends. It had no case like this one, so this counts as unchecked."], "doubts": ["Some of these results are doubtful; see the notes after them."], "vertical_ionisation_energy_eV": {"ωB97M-V": 14.23, "PBE0-D3(BJ)": 13.66, "r²SCAN-D4": 12.92, "B2GP-PLYP-D3(BJ)": 13.9, "CCSD(T)": 14.39}, "Hartree–Fock_orbitals_[binding_eV,kinetic_eV,electrons]": [[17.4, 100.1, 2, "moved to the ionisation energy"], [18.3, 89.0, 8], [19.1, 88.8, 8], [19.9, 83.2, 4], [20.7, 86.4, 4], [21.7, 77.7, 8], [23.7, 67.0, 4], [24.3, 67.3, 2], [29.7, 59.1, 2], [43.8, 110.0, 4], [45.3, 100.8, 6], [46.8, 101.4, 2], [47.9, 83.6, 2], [717.8, 1013.5, 14]], "BEB_cross_section_Å²": {"15 eV": 0.0202, "20 eV": 0.325, "30 eV": 2.87, "50 eV": 6.4, "70 eV": 8.15, "100 eV": 9.16, "200 eV": 8.85, "500 eV": 6.07, "1000 eV": 3.92}, "its_peak": {"eV": 128, "Å²": 9.35}, "BEB_rate_coefficient_for_Maxwellian_electrons_m³_per_s": {"kT = 2 eV": {"value": 7e-18, "with_the_methods'_highest_and_lowest_ionisation_energies": [6.6e-18, 1.2e-17]}, "kT = 3 eV": {"value": 1.6e-16, "with_the_methods'_highest_and_lowest_ionisation_energies": [1.6e-16, 2e-16]}, "kT = 5 eV": {"value": 2.6e-15, "with_the_methods'_highest_and_lowest_ionisation_energies": [2.5e-15, 2.8e-15]}, "kT = 10 eV": {"value": 2.8e-14, "with_the_methods'_highest_and_lowest_ionisation_energies": [2.8e-14, 2.9e-14]}}, "on_G₀W₀'s_levels": {"G₀W₀_levels_[binding_eV,kinetic_eV,electrons,make-up]": [[14.6, 102.3, 2, "100% F 2p"], [15.6, 94.0, 4, "100% F 2p"], [16.4, 90.3, 12, "99% F 2p"], [17.3, 83.1, 2, "97% F 2p"], [17.9, 87.7, 6, "98% F 2p"], [18.4, 76.2, 4, "98% F 2p"], [18.8, 76.3, 4, "98% F 2p"], [21.1, 67.4, 4, "69% F 2p"], [21.7, 68.9, 2, "71% F 2p"], [26.6, 65.0, 2, "35% F 2p, 33% I 5s"], [37.2, 111.7, 4, "99% F 2s"], [38.8, 100.5, 6, "86% F 2s"], [40.0, 100.7, 2, "83% F 2s"], [40.6, 75.3, 2, "68% F 2s, 26% I 5s", "DFT's"], [675.6, 1012.9, 14, "100% F 1s", "DFT's"]], "BEB_cross_section_Å²": {"15 eV": 0.00919, "20 eV": 1.07, "30 eV": 4.5, "50 eV": 8.57, "70 eV": 10.4, "100 eV": 11.4, "200 eV": 10.7, "500 eV": 7.18, "1000 eV": 4.6}, "its_peak": {"eV": 118, "Å²": 11.5}, "BEB_rate_coefficient_for_Maxwellian_electrons_m³_per_s": {"kT = 2 eV": 1.7e-17, "kT = 3 eV": 3.5e-16, "kT = 5 eV": 4.7e-15, "kT = 10 eV": 4.2e-14}, "agreement": "Its first level, at 14.61 eV, is 3% above ωB97M-V's vertical ionisation energy. Its peak is 23% above that on Hartree–Fock's levels, and its rate at kT = 3 eV is 119% above theirs."}, "in_ωB97M-V": {"dipole_moment_D": 0.0, "mean_polarisability_Å³": 6.83}, "atoms_in_ωB97X-D3(BJ)_Å": "I 0.000 0.000 0.000; F 0.053 0.303 1.844; F 0.242 -1.648 0.850; F 0.015 -1.329 -1.314; F -0.198 0.831 -1.664; F -1.800 -0.161 0.117; F 1.799 0.161 -0.120; F -0.111 1.845 0.286", "notes_on_the_results": {"doubts": ["CCSD(T) is unsure, since its triples move it by 0.68 eV for the vertical ionisation energy."]}, "run_times": ["ωB97X-D3(BJ) relaxations of a neutral species, with its vibrations, and its single points in four functionals and with spin–orbit coupling, and its ions at that structure, its Hartree–Fock orbitals and its dipole in small fields, in PySCF (8 atoms): 1,137 s on 8 vCPUs (AMD EPYC).", "ωB97X-D3(BJ) single points of a neutral and its cation, with the neutral's Hartree–Fock orbitals and G0W0 levels, in PySCF (8 atoms): 113 s on 8 vCPUs (AMD EPYC)."]}